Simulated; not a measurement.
{"formula": "Cs2Li3GaO4", "space_group": "Ibam", "property": "orbital make-up of the electronic states", "method": {"name": "r²SCAN, with Löwdin's projections of the states", "program": "our DFT code", "known_error": "In our tests on 61 crystals, our DFT code and VASP agreed within 0.05 eV on a centre and 1 point on a share nine times in ten, but another choice of orbitals often changes a share by 10 to 60% of itself, and typically moves a centre by 0.1 eV, or by 0.3 for an early metal's d and 0.7 for a metal's p."}, "notes": ["Our DFT code projects the states on free atoms' orbitals, made orthogonal by Löwdin's method, and our own script averages over energy, so counts and shares are approximate.", "A shell's centre is the mean energy of the middle 80% of its filled states, over all its element's atoms, and its marks are the means around their 10% and 90% points. Its count includes its share of the bonds, so a formally empty shell has one too.", "What a shell has below the lowest energy that is counted, as in the 2s bands of N, O and F, is left out, so its count can be short.", "Energies are from the valence-band top, and states are counted down to −12 eV, or −17 for Cs 5p and Ga 4s. A shell may have gaps between its marks, so its centre is a mean and needn't be a level. Weight in a distant band can pull a mark far out, and the centre too.", "The shares of the highest filled and the lowest empty state are means over any states that are degenerate with them. Those within 0.3 eV can differ, since a flatter band nearby can outweigh that state.", "The empty d shell of Cs isn't projected on, so the other atoms' shares take in part of that weight.", "These states are calculated without spin–orbit coupling, which would split Cs 5p.", "The remaining notes are on the crystal's structure and ground state.", "The gap in r²SCAN is typically 20 to 30% too narrow, by our tests."], "caution": "Some of these results are doubtful; see the notes after them.", "values": {"filled_shells": {"Cs 5p": {"electrons_per_atom": 5.9, "centre_eV": -7.52, "lower_mark_eV": -8.5, "upper_mark_eV": -6.4}, "Ga 4s": {"electrons_per_atom": 0.5, "centre_eV": -4.26, "lower_mark_eV": -4.9, "upper_mark_eV": -4.2}, "Ga 4p": {"electrons_per_atom": 0.9, "centre_eV": -2.25, "lower_mark_eV": -5.3, "upper_mark_eV": -1.8}, "O 2p": {"electrons_per_atom": 5.3, "centre_eV": -1.06, "lower_mark_eV": -2.9, "upper_mark_eV": -0.2}}, "shares_within_0.3_eV_of_the_valence_band_top_percent": {"O 2p": 95, "the rest": 5}, "shares_within_0.3_eV_of_the_conduction_band_bottom_percent": {"O 2p": 9, "Ga 4s": 8, "Ga 4p": 2, "the rest": 81}, "shares_of_the_highest_filled_state_percent": {"O 2p": 94, "the rest": 6}, "shares_of_the_lowest_empty_state_percent": {"Ga 4s": 8, "O 2p": 7, "the rest": 84}}, "structure": {"cell": {"a": 5.021, "b": 9.987, "c": 11.854}, "sites": [["Cs", "8j", 0.2394, 0.1276, 0], ["Li", "4a", 0, 0, 0.25], ["Li", "8g", 0, 0.2404, 0.25], ["Ga", "4b", 0.5, 0, 0.25], ["O", "16k", 0.2329, 0.3822, 0.1765]], "relaxed_in": "r²SCAN", "starting_structure": "a calculated one from the Materials Project"}, "ground_state": {"method": "r²SCAN", "program": "our DFT code", "energy_above_hull_meV_per_atom": 0, "magnetic_order": "none"}, "notes_on_the_results": {"notes": ["The highest energy at which Cs 5p holds most of the states is −6.21 eV, and the next band begins 1.80 eV above that.", "The rest of the states lies in shells that aren't named, such as most elements' outer s, or in no orbital, as between the atoms. At the conduction-band bottom it is so large that the named shells are a poor description. Most metals' empty p shells aren't projected on, so their neighbours' counts and shares take in part of that weight."]}, "run_times": {"this_property": ["Our DFT code, r²SCAN single point with density of states (20 atoms, 6×6×6 k-mesh, 13×13×13 k-mesh for the density of states): 49 s on 16 vCPUs (AMD EPYC)."]}}